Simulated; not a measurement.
{"formula": "Mo2Ni6P3", "space_group": "Pmmn", "property": "Bader charges", "method": {"name": "r²SCAN, with Bader's analysis of the density", "program": "our DFT code", "known_error": "In our tests on over 100 crystals, our DFT code's and VASP's mean charges of an element differed by 0.01 e in the median, and by about 0.3 e at most, in perchlorates, where our DFT code's match a calculation with all the electrons."}, "notes": ["Sites are numbered by element in the order of the structure's list, and are given only where an element's atoms differ by 0.05 e or more.", "A Bader charge is not an oxidation state: in a salt it's usually smaller, and in an alloy it also counts how the atoms share the space.", "Our own script averages the atoms' charges, and gives any maximum of the density on a bond between two like atoms of a non-metal or metalloid to those atoms.", "Electrons between the atoms, as in an electride, count as an atom's unless the density has a maximum there."], "structure": {"origin_choice": 2, "cell": {"a": 3.489, "b": 12.842, "c": 5.649}, "sites": [["Mo", "4e", 0.25, 0.082, 0.1168], ["Ni", "2a", 0.25, 0.25, 0.7248], ["Ni", "2b", 0.25, 0.75, 0.9404], ["Ni", "4e", 0.25, 0.0397, 0.6367], ["Ni", "4e", 0.25, 0.6515, 0.5501], ["P", "2a", 0.25, 0.25, 0.3251], ["P", "4e", 0.25, 0.6124, 0.178]], "relaxed_in": "r²SCAN", "starting_structure": "a calculated one from the Materials Project"}, "values": {"mean_charges_e": {"Mo": 0.87, "Ni": 0.03, "P": -0.64}, "charges_of_unlike_sites_e": {"Ni1": 0.3, "Ni2": 0.04, "Ni3": -0.05, "Ni4": -0.01, "P1": -0.59, "P2": -0.67}, "mean_basin_volumes_Å3": {"Mo": 13.2, "Ni": 10.3, "P": 12.8}}, "ground_state": {"method": "r²SCAN", "program": "our DFT code", "energy_above_hull_meV_per_atom": 0, "magnetic_order": "none"}, "run_times": {"this_property": ["Our DFT code, r²SCAN single point with Bader charges (22 atoms, 360 k-points): 43 s on 16 vCPUs (AMD EPYC)."]}}